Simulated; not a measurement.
{"formula": "Sr2SnS3F2", "space_group": "Pnma", "property": "relaxed structure and ground state", "method": {"name": "optB86b-vdW", "program": "VASP 6.6.1", "in_general": "The crystal is relaxed with density functional theory in VASP, a plane-wave PAW code, using optB86b-vdW, a nonlocal van der Waals functional, with spin. DFT starts from a learned potential's guess (PET-MAD or PET-OMat) where that lies near the starting structure, and from the starting structure too where the guess goes far. A few collinear magnetic orders are tried wherever a moment survives, and the relaxation keeps the starting symmetry unless such an order lowers it. All this is at 0 K, for perfectly ordered crystals, without zero-point energy, spin–orbit coupling or a Hubbard U. VASP gives the energies, forces and stresses, and our own optimiser moves the atoms and the cell, with the stress corrected for the finite cutoff."}, "values": {"volume_Å3_per_atom": 20.76, "density_g_per_cm3": 4.28, "formation_energy_eV_per_atom": -2.32, "band_gap_eV": 1.96, "least_direct_gap_eV": 1.96, "magnetic_order": "none"}, "structure": {"cell": {"a": 5.93, "b": 18.928, "c": 5.917}, "sites": [["Sr", "8d", 0.2466, 0.074, -0.003], ["Sn", "4c", 0.3449, 0.25, 0.57], ["S", "4c", 0.2582, 0.25, -0.0169], ["S", "8d", 0.2573, 0.6317, -0.0123], ["F", "8d", 0.0008, 0.4996, 0.2527]], "relaxed_in": "optB86b-vdW", "starting_structure": "a measured one from the Crystallography Open Database", "before_relaxation": {"space_group": "Pnma", "cell": {"a": 5.936, "b": 18.842, "c": 5.949}, "sites": [["Sr", "8d", 0.247, 0.0736, 0.002], ["Sn", "4c", 0.335, 0.25, 0.553], ["S", "4c", 0.245, 0.25, 0.001], ["S", "8d", 0.246, 0.6338, 0.006], ["F", "8d", 0.027, 0.503, 0.232]]}}, "measured": ["Measured at an unlisted temperature: a = 5.936 Å, b = 18.842 Å and c = 5.949 Å (Inorganic Chemistry 45, 917, 2006; COD 4343867). The relaxed volume is 0.2% smaller. In the measured cell, the relaxed fractional coordinates put every atom within 0.21 Å of its measured place."], "notes_on_the_results": {"notes": ["Relaxed Sr₂SnS₃F₂: space group Pnma, 32 atoms in the primitive cell, 20.76 Å³ per atom, 4.28 g/cm³", "Neighbours: Sr has 4 F (2 at 2.51, 1 at 2.52 and 1 at 2.53 Å) and 5 S at 3.10 to 3.33 Å [1 more S at 3.89 Å]. Sn has 4 S (2 at 2.37, 1 at 2.47 and 1 at 2.50 Å) [SnS₄, with angles of 99, 103, 109 and 142°]. S1 has 2 Sn at 2.47 and 2.50 Å (95° apart) and 2 Sr at 3.33 Å. S2 has 1 Sn at 2.37 Å and 4 Sr at 3.10 to 3.21 Å. F has 4 Sr (2 at 2.51, 1 at 2.52 and 1 at 2.53 Å). The shortest Sn–Sn distance is 3.65 Å.", "DFT ends in this structure both from the starting structure and from a learned potential's guess.", "Formation energy: −2.320 eV per atom, from fcc Sr (space group Fm-3m), white Sn (space group I4_1/amd; optB86b-vdW puts this form 23 meV per atom lower than grey Sn), orthorhombic S₈ (space group Fddd) and F₂ molecules.", "Magnetism: no moments survive from a start with parallel spins.", "Band gap (optB86b-vdW): 1.96 eV, direct, at Γ."]}, "run_times": {"this_calculation": ["The learned potential PET-MAD, first guess at the structure, which DFT may not use (32 atoms): 13 s on 4 vCPUs (Intel Xeon).", "VASP, optB86b-vdW single point, 3 runs (32 atoms): from 2.6 min (9 k-points, spin-polarised, light settings) to 6.6 min (32 k-points) on 32 vCPUs (AMD EPYC), summing to 12 min.", "The learned potential PET-OMat, finite-difference Hessian to precondition DFT's relaxation, 2 runs (32 atoms): 12 s each on 4 vCPUs.", "VASP, optB86b-vdW relaxation, 2 runs (32 atoms, 9 k-points): 5.5 min (4 steps) and 14 min (10 steps) on 32 vCPUs (AMD EPYC).", "VASP, optB86b-vdW single point with band energies (32 atoms, 16 k-points, bands at 52 k-points): 15 min on 32 vCPUs (AMD EPYC).", "Together these used 25 vCPU-hours."]}}